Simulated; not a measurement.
{"formula": "CaPb2PtO6", "space_group": "Cmmm", "property": "Bader charges", "method": {"name": "r²SCAN, with Bader's analysis of the density", "program": "our DFT code", "known_error": "In our tests on over 100 crystals, our DFT code's and VASP's mean charges of an element differed by 0.01 e in the median, and by about 0.3 e at most, in perchlorates, where our DFT code's match a calculation with all the electrons."}, "notes": ["Sites are numbered by element in the order of the structure's list, and are given only where an element's atoms differ by 0.05 e or more.", "A Bader charge is not an oxidation state: in a salt it's usually smaller, and in an alloy it also counts how the atoms share the space.", "Our own script averages the atoms' charges, and gives any maximum of the density on a bond between two like atoms of a non-metal or metalloid to those atoms.", "Electrons between the atoms, as in an electride, count as an atom's unless the density has a maximum there.", "The values leave out spin–orbit coupling."], "caution": "The crystal's structure or ground state is in some doubt; see the notes after the results.", "structure": {"cell": {"a": 7.567, "b": 10.689, "c": 3.487}, "sites": [["Ca", "2a", 0, 0, 0], ["Pb", "4f", 0.25, 0.25, 0.5], ["Pt", "2b", 0.5, 0, 0], ["O", "4j", 0, 0.1508, 0.5], ["O", "8p", 0.1964, 0.3761, 0]], "relaxed_in": "r²SCAN", "starting_structure": "a calculated one, made by putting other elements into a structure from the Materials Project or the Crystallography Open Database and relaxing it with the learned potential PET-OMat"}, "values": {"mean_charges_e": {"Ca": 1.63, "Pb": 2.04, "Pt": 0.98, "O": -1.11}, "charges_of_unlike_sites_e": {"O1": -1.2, "O2": -1.07}, "mean_basin_volumes_Å3": {"Ca": 12.0, "Pb": 14.9, "Pt": 19.4, "O": 13.3}}, "ground_state": {"method": "r²SCAN", "program": "our DFT code", "energy_above_hull_meV_per_atom": 43, "magnetic_order": "none"}, "notes_on_the_results": {"notes": ["The remaining notes are on the crystal's structure and ground state.", "The ground state's bands, in r²SCAN, touch or overlap only slightly, and that functional can close a real gap."]}, "run_times": {"this_property": ["Our DFT code, r²SCAN single point with Bader charges (10 atoms, 660 k-points): 51 s on 4 vCPUs (Intel Xeon)."]}}